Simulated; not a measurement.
{"material": "amorphous Ca₀.₉Si₀.₁O₁.₁ on GaN", "family": "amorphous insulators on GaN and silicon carbide", "design": {"channel": "GaN", "host": "Ca", "guest": "Si", "share": 0.1, "nitrogen": 0}, "what": "band alignment of amorphous Ca₀.₉Si₀.₁O₁.₁ on GaN(0001)", "method": "The line-up is the mean of 10 stacks in r²SCAN, and the insulator's edges are the median of 6 vibrating cells in dielectric-dependent PBE0. All were quenched with the learned potential PET-MAD. The channel's edges are HSE06's, with spin–orbit coupling. The code is our DFT code, but for the channel's lattice and spin–orbit shift and the permittivity, which are VASP's. The interfaces are abrupt, with no interlayer. A stack has a gap if r²SCAN gives it over 0.3 eV at its one k-point. The others are averaged in, and the barriers are unsound if they are the majority. The optical permittivity is from r²SCAN in VASP.", "check_against_measurements": {"summary": "Barriers for holes were compared with 18 photoemission values from three groups, mostly of simple oxides on GaN. A change of insulator within one group's values was 0.63 eV off, against 1.03 eV for predicting no change, but among the metal oxides alone it was hardly better than predicting no change. Barriers for electrons failed the same check (1.6 eV off, no better than no change), and oxynitrides, the interface's own dipole and the other properties are unchecked.", "properties": {"barrier for holes": {"bar": "missed, with an error in a change of 0.63 eV, where 0.5 was allowed and predicting no change gives 1.03", "least_change_taken_as_resolved": "0.65 eV"}}, "failed": {"barrier for electrons": "an error in a change of 1.63 eV, against a bar of 0.50 and 1.60 for predicting no change"}}, "known_limit": "Against 12 measured cases on GaN and SiC, ten of this method's conduction edges were within about 0.8 eV, as often high as low. MgO's was about 3 eV too low, and that of an oxide of Al and Ti 1.5 eV too high. So a change in the barrier for electrons between insulators was no better than predicting none.", "caveats": ["By our own rule, a cell is partly crystallised if its cations' strongest Bragg peak is over half a perfect crystal's. Glassy ones have 0.15 to 0.4 of it, and some lie between.", "The hybrid's gaps of these glasses can miss those of real films by about 2 eV either way. Silica's is 9.9 eV against a measured 8.9 (Afanas'ev and Stesmans, 2000), and MgO's barriers on GaN are 2.3 eV for holes and 0.1 for electrons, against a measured 1.2 and 2.8 (Supardan and colleagues, 2019)."], "percent_of_stacks_with_a_gap": 100.0, "channel_gap_ev": 3.154, "values": {"electron_barrier_ev": 1.478, "hole_barrier_ev": 0.639, "insulator_gap_ev": 5.271}, "standard_errors_of_sampling": {"electron_barrier_ev": 0.196, "hole_barrier_ev": 0.156, "insulator_gap_ev": 0.145}, "partly_crystallised_but_counted_with_the_rest": {"stacks": "0 of 10", "cells_of_the_glass": "0 of 6"}, "definitions": "The barrier for holes is the channel's valence edge less the insulator's, and that for electrons is the insulator's conduction edge less the channel's. By our own rule, the glass's valence edge passes over one filled level for every 20 anions, which in oxides usually puts it 0.2 to 0.7 eV under the highest, and with nitrogen can put it further. Its conduction edge passes over up to as many empty levels that are spread over fewer than ten atoms.", "run_times": ["r²SCAN and HSE06 on the channel's crystal in our DFT code (4 atoms): 11 s on 16 vCPUs (Intel Xeon).", "melt, quench and vibrations of the glass with PET-MAD, 6 runs (111 atoms): 1,901 to 1,991 s each on 4 vCPUs (AMD EPYC).", "r²SCAN relaxation of the glass in our DFT code, 6 runs (111 atoms): 88 to 778 s each on 16 vCPUs (AMD EPYC, Intel Xeon).", "levels of the glass in our DFT code, once with HSE06 and twice with dielectric-dependent PBE0, 6 runs (111 atoms): 280 to 540 s each on 16 vCPUs (AMD EPYC, Intel Xeon).", "melt and quench of the insulator on the channel with PET-MAD, 10 runs (295 atoms): 713 to 2,824 s each on 16 vCPUs (AMD EPYC, Intel Xeon).", "r²SCAN relaxation of the stack in our DFT code, 10 runs (385 atoms): 631 to 1,367 s each on 16 vCPUs (AMD EPYC, Intel Xeon)."]}